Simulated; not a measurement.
{"formula": "Ac2MgH8", "space_group": "Imm2", "property": "effective masses", "method": {"name": "r²SCAN without spin–orbit coupling or phonons, as the bare bands' conductivity masses, averaged over each edge's carriers at 300 K", "program": "The DFT code and BoltzTraP2 26.3.1", "known_error": "In our tests against HSE06 with spin–orbit coupling, r²SCAN's mean masses were 8% off for the electrons of 12 semiconductors and 13% off for the holes of nine, which were mostly too light."}, "notes": ["A carrier's mass is the harmonic mean over directions.", "The distance to the next band is the least at one k-point, among the states within 0.1 eV of the edge.", "Coordinates of k are in the reciprocal axes of the conventional cell.", "The remaining notes are on the crystal's structure and ground state.", "The gap in r²SCAN is typically 20 to 30% too narrow, by our tests."], "structure": {"cell": {"a": 5.232, "b": 11.904, "c": 4.242}, "sites": [["Ac", "4d", 0, 0.3281, 0], ["Mg", "2a", 0, 0, 0.1136], ["H", "4c", 0.2501, 0, 0.4703], ["H", "4d", 0, 0.2055, 0.4965], ["H", "8e", 0.2416, 0.1293, 0.0026]], "relaxed_in": "r²SCAN", "starting_structure": "a calculated one from the Alexandria database"}, "values": {"electron_mass_mₑ": 0.48, "electron_masses_by_direction_mₑ": {"along b": 0.35, "along a": 0.55, "along c": 0.63}, "electron_density_of_states_mass_mₑ": 0.77, "effective_density_of_conduction_states_at_300_K_per_cm3": 1.7e+19, "conduction_bottom_at": "near k = (0, 1, 0.33)", "distance_to_the_next_conduction_band_eV": 1.31, "hole_mass_mₑ": 0.58, "hole_masses_by_direction_mₑ": {"along c": 0.38, "along a": 0.72, "along b": 0.87}, "hole_density_of_states_mass_mₑ": 1.2, "effective_density_of_valence_states_at_300_K_per_cm3": 3.4e+19, "valence_top_at": "near k = (0.28, 1, 0)", "distance_to_the_next_valence_band_eV": 0.36}, "ground_state": {"method": "r²SCAN", "program": "dft", "energy_above_hull_meV_per_atom": 32, "magnetic_order": "none"}, "run_times": {"this_property": ["r²SCAN single point with band energies, 2 runs (11 atoms, 72 k-points): 15 s (bands at 77 k-points) and 20 s (bands at 100 k-points) on 4 vCPUs (Intel Xeon).", "r²SCAN single point with band energies, 4 runs (11 atoms, 72 k-points): from 9 s (bands at 253 k-points) to 12 s (bands at 320 k-points) on 16 vCPUs (Intel Xeon), summing to 45 s.", "BoltzTraP2, band interpolation and Boltzmann transport (11 atoms, 3 bands, 664 irreducible k-points): 30 s on 4 vCPUs (Intel Xeon).", "Together these used 16 vCPU-minutes."]}}